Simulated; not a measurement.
{"formula": "La3PdN", "space_group": "P2/m", "property": "relaxed structure and formation energy", "method": {"name": "r²SCAN+rVV10", "program": "dft"}, "notes": ["A learned potential took the relaxation's first steps, and DFT finished it. No distortion of lower symmetry was looked for, except any that an order of spins or orbitals brings, so the crystal may be unstable against one.", "The hull is built from a list of measured and predicted phases of these elements, in the same method. Most of those were relaxed by a learned potential and then loosely by DFT, which in a few left the potential's cell as it was.", "In our tests the cohesive energies of 22 transition metals missed by 0.4 eV per atom on average, and a compound carries its elements' errors in proportion.", "The states at the Fermi level are averaged over about 0.1 eV.", "A label such as La1 counts that element's sites, in the structure's order."], "caution": "Some of these results are doubtful; see the notes after them.", "values": {"formation_energy_eV_per_atom": -0.893, "energy_above_hull_meV_per_atom": 94, "cohesive_energy_eV_per_atom": 5.28, "band_gap_eV": 0.0, "states_at_fermi_level_per_eV_per_atom": 0.51, "unenhanced_sommerfeld_coefficient_mJ_per_K2_per_mol_of_atoms": 1.21, "density_g_per_cm3": 7.2, "volume_Å3_per_atom": 24.78, "magnetic_order": "ferromagnetic", "kind_of_order_is_decided_in_this_method": true, "net_moment_μB_per_formula_unit": 0.24, "dimensions_of_bonding": 3, "is_polar": false, "nearest_neighbours_Å": {"La–N": 2.54, "La–Pd": 2.93}, "neighbours": {"La1": "2 N at 2.54 Å (95° apart), 3 Pd (2 at 2.93 and 1 at 3.91 Å) and 9 La at 3.43 to 3.85 Å", "La2": "2 N at 2.55 Å (95° apart), 3 Pd (1 at 3.08 and 2 at 3.47 Å) and 9 La at 3.44 to 3.85 Å", "La3": "2 N at 2.62 and 2.69 Å (139° apart), 2 Pd at 3.07 Å and 10 La (4 at 3.65, 2 at 3.66 and 4 at 3.76 Å)", "Pd1": "8 La (4 at 3.07, 2 at 3.08 and 2 at 3.91 Å) and 2 Pd at 3.76 Å", "Pd2": "8 La (4 at 2.93 and 4 at 3.47 Å)", "N1 and N2": "6 La at 2.54 to 2.69 Å [NLa₆ octahedron, angles 85 to 95°]"}, "lowest_mixture_of_other_formulas": [{"formula": "La4N3", "space_group": "R-3m", "share_of_atoms": 0.467, "formation_energy_eV_per_atom": -1.388, "structure_is_from": "OQMD"}, {"formula": "La7Pd3", "space_group": "P6_3mc", "share_of_atoms": 0.333, "formation_energy_eV_per_atom": -0.515, "structure_is_from": "the Materials Project"}, {"formula": "LaPd", "space_group": "Cmcm", "share_of_atoms": 0.2, "formation_energy_eV_per_atom": -0.822, "structure_is_from": "the Materials Project"}], "energy_above_that_mixture_meV_per_atom": 91}, "structure": {"cell": {"a": 7.8, "b": 3.761, "c": 8.824, "beta": 106.76}, "sites": [["La", "2m", 0.2025, 0, 0.4605], ["La", "2m", 0.4077, 0, 0.1552], ["La", "2n", 0.1642, 0.5, 0.8049], ["Pd", "1a", 0, 0, 0], ["Pd", "1h", 0.5, 0.5, 0.5], ["N", "1e", 0.5, 0.5, 0], ["N", "1f", 0, 0.5, 0.5]], "relaxed_in": "r²SCAN+rVV10", "before_relaxation": {"source": "a calculated one from the Alexandria database", "space_group": "P2/m", "cell": {"a": 7.912, "b": 3.759, "c": 8.907, "beta": 107.7}, "sites": [["La", "2m", 0.2001, 0, 0.4606], ["La", "2m", 0.4075, 0, 0.1544], ["La", "2n", 0.1685, 0.5, 0.8047], ["Pd", "1a", 0, 0, 0], ["Pd", "1h", 0.5, 0.5, 0.5], ["N", "1e", 0.5, 0.5, 0], ["N", "1f", 0, 0.5, 0.5]]}}, "notes_on_the_results": {"notes": ["The formation energy is relative to double hcp La, fcc Pd (ferromagnetic in r²SCAN+rVV10, unlike the real metal; the moments lower that metal by about 10 meV per Pd atom) and N₂ molecules.", "The crystal lies 94 meV per atom above another structure of this formula, one built by analogy with a form of La₃ZnN, in space group Pnma. That structure has a formation energy of −0.987 eV per atom and 24.6 Å³ per atom, and is listed with 20 atoms in its primitive cell. On its own mesh of k-points, that structure's gap is zero in r²SCAN+rVV10.", "DFT often gives a metal weak moments that the real one lacks, so this one's may not be real."], "on_the_method": {"known_error": "On compounds with a large volume per atom in our tests, it missed measured formation enthalpies by 0.06 eV per atom and volumes by 1.7% on average. Its competing phases and elements may have used any of our builds. Put on one zero, their energies agreed within 0.13 meV per atom in nine of ten, but about one magnetic run in fifty ended in another state."}}, "run_times": {"relaxation_and_ground_state": ["The learned potential PET-MAD, first guess at the structure, which DFT may not use (10 atoms): 9 s on 4 vCPUs (AMD EPYC).", "r²SCAN+rVV10 single point, 2 runs (10 atoms): 39 s (36 k-points, spin-polarised) and 42 s (144 k-points, light settings) on 4 vCPUs (Intel Xeon).", "r²SCAN+rVV10 single point, 12 runs: from 16 s (10 atoms, 360 k-points) to 2.7 min (20 atoms, 72 k-points, spin-polarised, light settings) on 16 vCPUs (Intel Xeon), summing to 9.1 min.", "r²SCAN+rVV10 relaxation, 3 runs (10 atoms): from 27 s (160 k-points, 5 steps) to 75 s (160 k-points, spin-polarised, 7 steps) on 16 vCPUs (Intel Xeon), summing to 2.2 min.", "r²SCAN+rVV10 single point with band energies (10 atoms, 360 k-points, bands at 261 k-points, spin-polarised): 75 s on 16 vCPUs (Intel Xeon).", "Together these used 3.4 vCPU-hours."]}}